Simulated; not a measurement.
{"material": "amorphous SiO₂/largely crystalline HfO₂ with an oxide layer of Li", "family": "dipole layers between amorphous silica and largely crystalline hafnia", "design": {"dopant": "Li", "codopant": null, "share": 50}, "added_cations_1e14_per_cm2": {"Li": 7.26}, "method": "Learned potentials made this structure. NEP89 quenched the two films, and PET-MAD relaxed them, and then, with every mass set to 25 u, melted the middle of the stack at 5000 K, held it at 3200 K for 4.5 ps, cooled it to 1400 K in 9 ps and then to 100 K, and relaxed it. r²SCAN at 500 eV (PAW, Γ point, dipole correction) then relaxed it for up to 12 steps, towards 0.12 eV/Å. Atoms tagged 0 stayed where the potentials put them, and those tagged 2 moved as one body. The undoped stacks' and crystalline oxides' values were calculated beforehand in the DFT code, with the same PAW files. A threshold shift is the vacuum step of a blank, which is the same stack with a layer of HfO₂, less this stack's.", "check_against_measurements": "This method missed its check: for six elements, differences between mean shifts were 0.32 V off, where 0.25 was allowed and predicting no change gives 0.44. That supports a large change's direction, and not its size. The other quantities are unchecked. No measured shift was compared for Li.", "limits": "There is no silicon channel, gate metal or fixed charge, and the layer was put at the interface by hand. The potentials have no explicit long-range electrostatics. PET-MAD's energies favour large dipoles more than r²SCAN's do, so it probably exaggerates differences between layers. The slab's free faces can set its gap. The melt's height is fixed by an assumed volume for each oxide, which the added thickness mostly repeats.", "note": "This is one small glass. Its step scatters from glass to glass by 0.6 to 1.2 V, depending on the layer, so only the mean of many is a prediction. A state's shares are as the DFT code divides it among the atoms, and another division would give other shares.", "zero_of_the_shifts": "The blank only adds HfO₂ to HfO₂, which should shift nothing, yet its vacuum step lies 0.26 ± 0.05 V from that of the stack with no layer, for an unknown cause. So the zero of these shifts is unsure by about that much, and those from the blank were mostly more negative than the measured ones.", "threshold_shift_of_all_cells_V": {"mean": -0.852, "standard_error": 0.079, "cells": 126, "mean_from_the_stack_with_no_layer": -0.586}, "r2SCAN": {"vacuum_step_hafnia_less_silica_eV": -1.142, "slab_gap_eV": 3.822, "highest_filled_state_shares": {"O": 0.94, "Si": 0.04, "Hf": 0.01, "Li": 0.02}, "lowest_empty_state_shares": {"O": 0.39, "Si": 0.0, "Hf": 0.61, "Li": 0.0}, "threshold_shift_V": -0.485, "largest_force_left_eV_per_angstrom": 0.079, "dopants": {"Li": {"effective_coordination_number": 3.18, "oxygen_bond_angstrom": 1.986, "share_of_its_oxygens_on_Si": 0.68, "share_of_its_oxygens_on_Hf": 0.42}}, "Si_O_Si_bridges": 43, "oxygens_on_one_Si": 11, "O_O_bonds": 0}, "structure_from_the_learned_potentials": {"cell_angstrom": [10.5, 10.5, 28.0], "elements": "O O O Si O Si Si Si O O O O O O Si O Si Si O O O O O O Si O Si O O Si Si Si O Si O O O Si Si O O O O O O O O Si O O O Si O Si O O O O O O Si O Si O Si O Si O Si O Si O O O O O O O Hf O O O O O O Hf Hf Hf O Hf O Hf O O Hf O O O O O O O O O O Hf O O Hf O O O O Hf O Hf Hf O O O O Hf O Hf O O Hf O O O Hf Hf O O Hf Hf Hf Hf O Hf Hf O O Hf Li Li Li Li O Li Li Li Li O O O", "tags": "101000111111111001111000110001010101111100111011101011100000001001110000112112112122122211111222121211211222112211112222212112211111212222212221111111111111", "positions_angstrom": [[5.639, 9.471, 10.209], [4.009, 0.845, 6.03], [0.722, 0.806, 13.898], [4.506, 9.771, 6.145], [3.148, 3.468, 6.498], [2.521, 4.906, 7.094], [3.73, 5.062, 10.048], [8.089, 1.975, 9.867], [5.576, 10.225, 12.868], [8.093, 5.827, 10.45], [7.619, 0.838, 10.972], [9.426, 6.668, 14.891], [1.243, 7.942, 9.98], [8.363, 7.93, 19.11], [1.321, 5.228, 11.884], [4.399, 2.02, 8.39], [7.486, 9.611, 6.337], [5.226, 2.452, 9.69], [2.936, 9.933, 14.044], [2.501, 4.572, 10.946], [9.153, 7.28, 12.454], [7.993, 0.663, 6.195], [10.472, 0.589, 6.58], [8.596, 8.468, 5.922], [4.593, 9.979, 14.239], [6.628, 7.624, 11.602], [9.773, 7.464, 6.478], [3.448, 8.718, 5.434], [9.188, 4.302, 8.608], [1.362, 9.88, 13.514], [3.411, 1.947, 7.093], [8.21, 7.336, 11.175], [0.634, 7.739, 5.589], [9.568, 7.902, 17.992], [2.069, 1.305, 7.751], [0.425, 8.672, 14.098], [1.466, 9.511, 11.942], [9.433, 7.941, 13.955], [9.217, 4.628, 10.191], [8.797, 3.16, 10.769], [2.666, 6.396, 6.386], [0.243, 10.16, 8.975], [8.992, 8.41, 10.21], [1.767, 6.784, 12.2], [1.133, 10.201, 16.674], [9.349, 5.873, 6.405], [6.743, 2.542, 9.198], [2.096, 8.139, 11.347], [4.567, 6.226, 10.79], [8.902, 1.745, 8.474], [4.935, 3.989, 10.048], [9.834, 4.478, 7.119], [3.682, 8.41, 11.235], [6.304, 0.989, 12.041], [0.062, 5.182, 10.822], [1.863, 9.152, 7.274], [10.144, 7.732, 8.055], [6.03, 9.548, 5.564], [9.42, 3.087, 6.314], [0.948, 4.583, 7.268], [9.185, 1.55, 6.873], [3.348, 5.159, 8.451], [5.151, 7.835, 10.69], [7.209, 9.273, 7.9], [2.166, 7.961, 6.16], [5.129, 1.63, 11.084], [10.391, 8.604, 9.376], [6.401, 6.421, 16.784], [1.078, 0.036, 7.636], [4.611, 9.432, 7.743], [5.838, 8.989, 8.697], [5.655, 7.423, 9.086], [8.434, 4.246, 18.367], [3.803, 6.093, 16.775], [1.679, 4.402, 22.514], [4.86, 0.806, 15.132], [5.845, 7.899, 18.855], [4.118, 0.892, 22.563], [10.03, 0.796, 17.052], [1.111, 5.634, 16.596], [1.714, 2.655, 20.557], [6.924, 1.946, 13.204], [1.678, 0.901, 22.51], [6.931, 7.896, 22.514], [9.098, 9.257, 17.2], [5.556, 4.396, 21.04], [0.307, 4.398, 21.038], [8.224, 6.145, 22.138], [0.615, 4.396, 18.867], [7.317, 2.62, 18.589], [6.305, 2.35, 16.91], [2.17, 6.027, 18.259], [5.814, 4.155, 15.229], [4.121, 4.394, 22.564], [5.555, 0.894, 21.041], [9.368, 0.897, 22.566], [5.084, 8.554, 14.847], [1.716, 9.646, 20.556], [8.467, 0.979, 18.45], [9.371, 4.396, 22.564], [8.313, 9.101, 14.094], [3.088, 7.847, 18.426], [9.687, 2.649, 20.748], [3.588, 2.636, 16.83], [8.59, 1.143, 15.621], [8.222, 9.644, 22.139], [9.692, 9.65, 20.75], [4.439, 2.644, 20.751], [7.343, 9.699, 18.555], [3.19, 4.355, 18.597], [6.966, 6.147, 20.555], [9.69, 6.147, 20.745], [9.17, 6.428, 17.448], [4.788, 4.349, 16.933], [3.678, 9.678, 16.942], [10.03, 4.504, 17.011], [8.221, 2.646, 22.141], [4.44, 9.643, 20.748], [6.967, 9.641, 20.557], [6.93, 4.398, 22.511], [1.68, 7.895, 22.508], [4.735, 0.881, 17.199], [1.716, 6.143, 20.552], [7.192, 2.694, 15.058], [0.523, 7.968, 18.701], [4.441, 6.144, 20.748], [0.304, 0.9, 21.041], [5.915, 0.87, 18.961], [3.172, 0.945, 18.654], [5.911, 4.406, 18.743], [2.127, 9.7, 18.356], [2.029, 2.671, 18.41], [9.372, 7.894, 22.56], [8.666, 3.958, 15.565], [0.307, 7.896, 21.036], [5.559, 7.894, 21.041], [2.971, 6.144, 22.136], [2.97, 2.646, 22.139], [4.12, 7.894, 22.564], [7.319, 6.122, 18.481], [2.972, 9.643, 22.138], [6.964, 2.645, 20.558], [6.927, 0.895, 22.511], [4.812, 7.922, 16.995], [7.791, 5.798, 15.365], [6.594, 8.556, 13.427], [2.24, 0.709, 15.436], [0.766, 2.694, 13.547], [0.6, 0.885, 18.911], [7.693, 9.814, 15.657], [6.264, 5.573, 9.737], [0.736, 5.925, 14.625], [9.233, 0.349, 13.973], [6.254, 9.7, 16.95], [0.524, 2.625, 16.891], [1.027, 4.477, 13.243]]}, "structure_after_r2SCAN": {"cell_angstrom": [10.5, 10.5, 28.0], "elements": "O O O Si O Si Si Si O O O O O O Si O Si Si O O O O O O Si O Si O O Si Si Si O Si O O O Si Si O O O O O O O O Si O O O Si O Si O O O O O O Si O Si O Si O Si O Si O Si O O O O O O O Hf O O O O O O Hf Hf Hf O Hf O Hf O O Hf O O O O O O O O O O Hf O O Hf O O O O Hf O Hf Hf O O O O Hf O Hf O O Hf O O O Hf Hf O O Hf Hf Hf Hf O Hf Hf O O Hf Li Li Li Li O Li Li Li Li O O O", "tags": "101000111111111001111000110001010101111100111011101011100000001001110000112112112122122211111222121211211222112211112222212112211111212222212221111111111111", "positions_angstrom": [[5.648, 9.476, 10.204], [4.009, 0.845, 6.03], [0.729, 0.869, 13.812], [4.506, 9.771, 6.145], [3.148, 3.468, 6.498], [2.521, 4.906, 7.094], [3.724, 5.077, 10.05], [8.094, 2.001, 9.86], [5.6, 10.27, 12.838], [8.09, 5.844, 10.444], [7.623, 0.859, 10.952], [9.444, 6.756, 14.877], [1.26, 7.944, 9.948], [8.364, 8.07, 19.042], [1.314, 5.271, 11.864], [4.399, 2.02, 8.39], [7.486, 9.611, 6.337], [5.229, 2.477, 9.674], [2.942, 9.989, 13.963], [2.496, 4.592, 10.951], [9.156, 7.3, 12.442], [7.993, 0.663, 6.195], [10.472, 0.589, 6.58], [8.596, 8.468, 5.922], [4.591, 10.056, 14.184], [6.63, 7.637, 11.597], [9.773, 7.464, 6.478], [3.448, 8.718, 5.434], [9.188, 4.302, 8.608], [1.368, 9.939, 13.445], [3.411, 1.947, 7.093], [8.211, 7.354, 11.167], [0.634, 7.739, 5.589], [9.562, 8.034, 17.923], [2.069, 1.305, 7.751], [0.44, 8.731, 14.041], [1.462, 9.549, 11.878], [9.444, 8.01, 13.92], [9.215, 4.649, 10.185], [8.807, 3.182, 10.769], [2.666, 6.396, 6.386], [0.243, 10.16, 8.975], [8.996, 8.423, 10.203], [1.766, 6.822, 12.179], [1.138, 10.34, 16.584], [9.349, 5.873, 6.405], [6.751, 2.587, 9.195], [2.103, 8.166, 11.317], [4.558, 6.243, 10.786], [8.902, 1.745, 8.474], [4.928, 4.006, 10.042], [9.834, 4.478, 7.119], [3.69, 8.43, 11.226], [6.31, 1.034, 12.008], [0.064, 5.225, 10.792], [1.863, 9.152, 7.274], [10.144, 7.732, 8.055], [6.03, 9.548, 5.564], [9.42, 3.087, 6.314], [0.948, 4.583, 7.268], [9.185, 1.55, 6.873], [3.348, 5.159, 8.451], [5.155, 7.847, 10.69], [7.209, 9.273, 7.9], [2.166, 7.961, 6.16], [5.125, 1.645, 11.056], [10.394, 8.607, 9.372], [6.404, 6.534, 16.706], [1.078, 0.036, 7.636], [4.611, 9.432, 7.743], [5.838, 8.989, 8.697], [5.655, 7.423, 9.086], [8.443, 4.364, 18.293], [3.801, 6.21, 16.708], [1.689, 4.534, 22.426], [4.82, 0.903, 15.055], [5.853, 8.03, 18.767], [4.128, 1.025, 22.476], [10.029, 0.931, 16.957], [1.116, 5.756, 16.513], [1.724, 2.787, 20.47], [6.91, 2.03, 13.14], [1.688, 1.034, 22.423], [6.94, 8.028, 22.427], [9.099, 9.387, 17.123], [5.565, 4.528, 20.953], [0.317, 4.53, 20.951], [8.234, 6.277, 22.051], [0.624, 4.534, 18.779], [7.31, 2.756, 18.5], [6.288, 2.476, 16.822], [2.173, 6.146, 18.178], [5.792, 4.267, 15.137], [4.13, 4.527, 22.477], [5.565, 1.026, 20.954], [9.378, 1.03, 22.479], [5.083, 8.64, 14.806], [1.726, 9.778, 20.469], [8.471, 1.129, 18.348], [9.381, 4.529, 22.477], [8.328, 9.175, 14.032], [3.088, 7.968, 18.356], [9.697, 2.782, 20.661], [3.564, 2.753, 16.743], [8.584, 1.253, 15.526], [8.232, 9.777, 22.052], [9.702, 9.782, 20.663], [4.448, 2.777, 20.664], [7.352, 9.841, 18.466], [3.196, 4.471, 18.518], [6.975, 6.279, 20.468], [9.7, 6.279, 20.658], [9.176, 6.55, 17.404], [4.781, 4.462, 16.841], [3.674, 9.798, 16.88], [10.028, 4.636, 16.934], [8.23, 2.779, 22.054], [4.45, 9.776, 20.661], [6.976, 9.773, 20.47], [6.94, 4.531, 22.424], [1.69, 8.028, 22.42], [4.726, 1.002, 17.126], [1.726, 6.276, 20.465], [7.177, 2.819, 14.978], [0.52, 8.109, 18.624], [4.45, 6.276, 20.661], [0.314, 1.032, 20.954], [5.922, 1.006, 18.878], [3.177, 1.076, 18.584], [5.916, 4.533, 18.659], [2.12, 9.831, 18.273], [2.032, 2.794, 18.318], [9.382, 8.027, 22.473], [8.637, 4.073, 15.508], [0.317, 8.028, 20.949], [5.568, 8.026, 20.954], [2.981, 6.276, 22.049], [2.98, 2.778, 22.052], [4.13, 8.026, 22.477], [7.321, 6.247, 18.4], [2.982, 9.775, 22.051], [6.974, 2.777, 20.471], [6.937, 1.027, 22.424], [4.803, 8.034, 16.935], [7.781, 5.899, 15.292], [6.593, 8.6, 13.405], [2.278, 0.808, 15.344], [0.779, 2.75, 13.52], [0.607, 1.006, 18.822], [7.695, 9.938, 15.583], [6.252, 5.593, 9.739], [0.771, 6.031, 14.578], [9.229, 0.435, 13.89], [6.255, 9.842, 16.872], [0.504, 2.759, 16.81], [1.002, 4.543, 13.229]]}, "run_times": ["melt and quench of 2 cells with the learned potential PET-MAD, 64 runs (156 atoms): 1,979 to 5,468 s each on 4 vCPUs (AMD EPYC, Intel Xeon).", "r²SCAN relaxation, 126 runs (156 atoms): 79 to 797 s each on 16 vCPUs (AMD EPYC, Intel Xeon).", "HSE06 single point, 4 runs (156 atoms): 360 to 636 s each on 16 vCPUs (AMD EPYC, Intel Xeon)."]}